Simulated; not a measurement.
{"formula": "Cr2Al3", "space_group": "P4_132", "property": "magnetic ordering temperature, exchange couplings and magnons", "method": {"name": "r²SCAN linear response, with a classical Monte Carlo", "program": "The DFT code and UppASD 6.0.2"}, "notes": ["The spins are turned slightly, with all the electrons free to relax, and the energy is mapped on E = −Σ J e·e over pairs of unit vectors, so a positive J favours parallel spins.", "The response is on a k-mesh of 500 points, with 212 empty bands and a smearing of 0.1 eV.", "The Curie–Weiss temperature is much rougher than an ordering temperature, and can have the wrong sign where couplings compete.", "A coupling's neighbours are the number of such pairs that an atom of its first site has, on average.", "The remaining notes are on the crystal's structure and ground state.", "r²SCAN puts the magnetic metals Cr, Fe and Co too low in energy beside many of their compounds, so one that has been made can seem unstable, most of all where that element is among its competing phases.", "r²SCAN can give a metal moments that are too large, or that the real one lacks, and can choose the wrong order."], "caution": "Some of these results are doubtful; see the notes after them.", "values": {"neel_temperature_K": 1420, "mean_field_temperature_K": 2770, "curie_weiss_temperature_K": -2360, "model_keeps_the_order": true, "magnon_bandwidth_meV": 595, "fastest_magnon_speed_km_per_s": 110, "mean_spins_with_what_they_induce_μB": {"Cr": 2.55}, "chief_couplings": [{"pair": "Cr–Cr", "distance_Å": 2.46, "neighbours": 3, "spins": "opposed", "J_meV": -224.7}, {"pair": "Cr–Cr", "distance_Å": 4.19, "neighbours": 6, "spins": "parallel", "J_meV": 12.9}, {"pair": "Cr–Cr", "distance_Å": 5.29, "neighbours": 6, "spins": "opposed", "J_meV": -4.1}, {"pair": "Cr–Cr", "distance_Å": 5.44, "neighbours": 6, "spins": "parallel", "J_meV": -5.3}, {"pair": "Cr–Cr", "distance_Å": 5.44, "neighbours": 3, "spins": "opposed", "J_meV": 4.3}, {"pair": "Cr–Cr", "distance_Å": 6.28, "neighbours": 3, "spins": "opposed", "J_meV": 7.2}, {"pair": "Cr–Cr", "distance_Å": 7.02, "neighbours": 1, "spins": "opposed", "J_meV": -11.0}, {"pair": "Cr–Cr", "distance_Å": 7.02, "neighbours": 6, "spins": "parallel", "J_meV": -5.0}]}, "structure": {"cell": {"a": 6.62}, "sites": [["Cr", "8c", 0.0689, 0.0689, 0.0689], ["Al", "12d", 0.125, 0.2046, 0.4546]], "relaxed_in": "r²SCAN", "starting_structure": "a guess, made by putting other elements into another crystal's structure, and relaxing or resizing it with learned potentials"}, "ground_state": {"method": "r²SCAN", "program": "dft", "energy_above_hull_meV_per_atom": 91, "magnetic_order": "antiferromagnetic"}, "notes_on_the_results": {"notes": ["With all its spins parallel, the crystal lies 270 meV per spin above this order in r²SCAN, which is far less than in the model. So its spins don't follow the model, and none of these values can be relied on.", "In this calculation it is a metal.", "All of one atom's couplings add up to: Cr +715 meV. In such a sum each counts as positive where it favours this order. The model fades them out between 7 and 14 Å, and each sum is of the faded ones, though the chief couplings are given whole. In the model, parallel spins lie 663 meV per spin above this order, with the structure held.", "In the model this order is stable against every small turn, so no spiral, canting or other order lies lower.", "The magnons are from linear spin-wave theory without anisotropy. The higher magnons would be broadened by the electrons' spin flips."]}, "run_times": {"this_property": ["r²SCAN single point (20 atoms, 54 k-points, spin-polarised, light settings): 13 s on 4 vCPUs (AMD EPYC).", "r²SCAN single point with exchange couplings (20 atoms, 500 k-points, spin-polarised): 45 min on 16 vCPUs (AMD EPYC).", "UppASD, classical Heisenberg Monte Carlo temperature scan with the model's ground state and spin waves (8 spins and 1,264 couplings per cell, supercells of some thousands of spins): 22 s on 16 vCPUs (AMD EPYC).", "Together these used 12 vCPU-hours."]}}